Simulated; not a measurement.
{"formula": "CaAgF5", "space_group": "P-1", "property": "spin–orbit splittings at the band edges", "method": {"name": "r²SCAN with spin–orbit coupling", "program": "dft", "known_error": "In our tests on 11 semiconductors with no atom heavier than tellurium, r²SCAN's split-off energies were typically 5% under the measured ones (in Carrier and Wei, arXiv:cond-mat/0403409), while its gaps are usually too narrow, and its spin splittings have had only one test against measurement (Sakano et al., arXiv:1205.3005)."}, "notes": ["The bands, and so the gap, were made self-consistent with spin–orbit coupling, with no atom moved.", "The crystal has an inversion, which with time reversal keeps every level twofold, so no band's spins are split.", "Coordinates of k are in the reciprocal axes of the conventional cell.", "The remaining notes are on the crystal's structure and ground state.", "In our tests on oxides and fluorides of Cu or Ag that is beyond divalent, the gap in r²SCAN was typically 45 to 65% narrower than HSE06's, which may itself be too wide."], "values": {"r²SCAN_gap_without_the_coupling_eV": 1.45, "r²SCAN_gap_with_the_coupling_eV": 1.45, "valence_top_at": "zone-boundary point k = (0.5, 0, −0.5)", "conduction_bottom_at": "near k = (0.19, −0.08, 0.44)", "valence_spin_splitting_meV": 0, "valence_spin_splitting_coefficient_α_eV_Å": 0, "conduction_spin_splitting_meV": 0, "conduction_spin_splitting_coefficient_α_eV_Å": 0}, "structure": {"cell": {"a": 4.184, "b": 5.984, "c": 8.585, "alpha": 97.78, "beta": 97.35, "gamma": 107.8}, "sites": [["Ag", "1a", 0, 0, 0], ["Ag", "1b", 0, 0, 0.5], ["Ca", "2i", 0.0056, 0.4837, 0.2456], ["F", "2i", 0.1113, 0.7233, 0.0453], ["F", "2i", 0.1647, 0.3356, 0.4871], ["F", "2i", 0.1852, 0.9522, 0.8087], ["F", "2i", 0.2801, 0.8955, 0.3644], ["F", "2i", 0.4609, 0.4089, 0.1917]], "relaxed_in": "r²SCAN", "starting_structure": "a calculated one from the Alexandria database"}, "ground_state": {"method": "r²SCAN", "program": "dft", "energy_above_hull_meV_per_atom": 60, "magnetic_order": "none"}, "notes_on_the_results": {"notes": ["Without the coupling, neither edge is a threefold level that lies clear of the other bands, so no split-off energy is given."]}, "run_times": {"this_property": ["r²SCAN+SOC single point with band energies (14 atoms, 56 k-points, with a search for the band edges over many further k-points): 16 s on 16 vCPUs (AMD EPYC)."]}}